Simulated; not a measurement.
{"material": "amorphous Si₀.₆Ba₀.₄O₁.₆ on Si₃Ge", "family": "amorphous insulators on silicon, germanium and other cubic channels", "design": {"channel": "Si3Ge", "host": "Si", "guest": "Ba", "share": 0.4, "nitrogen": 0}, "what": "one cell of amorphous Si₀.₆Ba₀.₄O₁.₆", "formula": "Ba16O64Si24", "method": "Quenched from the melt with the learned potential PET-MAD, which also gave the vibrations, and relaxed with its cell in r²SCAN (our DFT code). The gap with vibrations is from one snapshot, so its difference from the gap at rest is noisy. A gap is at Γ. It passes over one filled level for every 20 anions, and up to as many empty ones that are spread over fewer than ten atoms. The optical permittivity is from r²SCAN in VASP.", "check_against_measurements": {"summary": "This method failed its check, against internal photoemission from one group on 12 channels and photoemission from seven groups on silicon. Between channels, a change in the insulator's conduction edge over the channel's valence edge was 0.68 eV off (root mean square), where 0.5 was allowed and predicting no change gives 0.70. A change of insulator was 0.69 eV off for electrons, against 0.64, and 0.87 for holes, against 0.92. Without silica, both were about twice as far off as predicting no change. Against internal photoemission, the conduction edges of insulators other than silica lay 0.5 eV too low on silicon, on average, and 0.5 eV too high on germanium. Barriers for holes were 0.7 eV too high on average, and Al₂O₃'s and HfO₂'s on silicon 0.9 to 2.3 eV too high. Nine of the alloy channels weren't compared, SiGe among them. The channel's gap, which the barrier for electrons subtracts, is unchecked, as are the density, the permittivity and the bonds.", "properties": {}}, "caveats": ["By our own rule, a cell is partly crystallised if its cations' strongest Bragg peak is over half a perfect crystal's. Glassy ones have 0.15 to 0.4 of it, and some lie between.", "The hybrid's gaps of these glasses can miss those of real films by about 2 eV either way. Silica's is 9.9 eV against a measured 8.9 (Afanas'ev and Stesmans, 2000)."], "quench_ps": 13.8, "partly_crystallised": false, "density_g_cm3": 3.692, "optical_permittivity_zz": 2.592, "gap_ev": {"r2scan": 4.037, "hse06": 5.01, "dielectric_dependent_pbe0": 6.992, "dielectric_dependent_pbe0_with_vibrations": 6.847}, "cations": {"Ba": {"anions_around": 6.25, "median_bond_angstrom": 2.762}, "Si": {"anions_around": 4.0, "median_bond_angstrom": 1.637}}, "largest_force_left_ev_angstrom": 0.064, "structure_from_learned_potential": {"lattice_angstrom": [[12.173, 0.0, 0.0], [0.0, 12.173, 0.0], [0.0, 0.0, 12.173]], "sites_fractional": [["O", 0.3786, 0.7768, 0.4616], ["O", 0.8983, 0.3316, 0.3516], ["O", 0.0959, 0.6571, 0.2507], ["O", 0.9748, 0.1519, 0.6424], ["O", 0.3253, 0.7013, 0.1632], ["O", 0.0815, 0.6957, 0.4657], ["Si", 0.3656, 0.8241, 0.1689], ["Si", 0.2581, 0.3189, 0.4811], ["Si", 0.702, 0.2507, 0.8339], ["O", 0.2016, 0.9725, 0.745], ["Si", 0.3586, 0.173, 0.1146], ["O", 0.0943, 0.8239, 0.6392], ["O", 0.389, 0.1007, 0.227], ["Si", 0.8796, 0.8356, 0.4347], ["Si", 0.3382, 0.6902, 0.8092], ["O", 0.0446, 0.8544, 0.85], ["Ba", 0.5394, 0.6791, 0.5748], ["Si", 0.6731, 0.9559, 0.4401], ["O", 0.791, 0.1862, 0.7554], ["O", 0.918, 0.7488, 0.336], ["Ba", 0.8621, 0.1415, 0.4626], ["Ba", 0.8656, 0.6315, 0.8145], ["Si", 0.0159, 0.6571, 0.352], ["O", 0.9141, 0.3116, 0.0935], ["O", 0.3267, 0.3091, 0.3583], ["O", 0.936, 0.438, 0.9136], ["Ba", 0.7654, 0.1884, 0.1887], ["O", 0.9689, 0.5358, 0.3906], ["O", 0.3881, 0.3001, 0.1491], ["O", 0.6911, 0.2694, 0.4996], ["Ba", 0.0012, 0.4184, 0.5867], ["O", 0.6083, 0.1604, 0.865], ["O", 0.9493, 0.9454, 0.4252], ["O", 0.6163, 0.4578, 0.5887], ["Si", 0.6843, 0.4614, 0.7089], ["O", 0.3384, 0.5941, 0.9022], ["Ba", 0.5511, 0.591, 0.9677], ["O", 0.9888, 0.2471, 0.8382], ["O", 0.0058, 0.6222, 0.662], ["Ba", 0.3126, 0.4317, 0.7233], ["O", 0.1288, 0.3531, 0.9744], ["O", 0.5129, 0.9797, 0.896], ["O", 0.2212, 0.4344, 0.2172], ["Si", 0.6689, 0.3955, 0.4797], ["Si", 0.4833, 0.8567, 0.9444], ["Ba", 0.6968, 0.9721, 0.7569], ["Ba", 0.0829, 0.2646, 0.2592], ["O", 0.7686, 0.4766, 0.4402], ["O", 0.3309, 0.2402, 0.5606], ["O", 0.4626, 0.845, 0.2635], ["Si", 0.0225, 0.7254, 0.5856], ["O", 0.2203, 0.7532, 0.8054], ["Si", 0.1468, 0.8569, 0.761], ["Si", 0.5447, 0.5075, 0.3053], ["O", 0.6488, 0.0584, 0.0526], ["O", 0.9417, 0.1048, 0.2152], ["O", 0.6453, 0.5713, 0.7724], ["O", 0.2702, 0.9123, 0.2129], ["O", 0.7689, 0.2858, 0.9422], ["O", 0.1337, 0.2735, 0.4683], ["O", 0.5359, 0.6095, 0.383], ["O", 0.8987, 0.7733, 0.5522], ["Si", 0.3359, 0.379, 0.2428], ["Ba", 0.2829, 0.6161, 0.3751], ["O", 0.6744, 0.0486, 0.3462], ["O", 0.4035, 0.8733, 0.05], ["O", 0.9397, 0.9346, 0.0241], ["Si", 0.8519, 0.376, 0.0003], ["O", 0.4238, 0.4788, 0.2556], ["Ba", 0.1673, 0.0636, 0.5609], ["Si", 0.7446, 0.548, 0.1463], ["O", 0.836, 0.511, 0.2333], ["Si", 0.9339, 0.915, 0.894], ["O", 0.2564, 0.4463, 0.5199], ["O", 0.7493, 0.8491, 0.4063], ["O", 0.7116, 0.0029, 0.5571], ["O", 0.3652, 0.9859, 0.3979], ["Si", 0.4376, 0.87, 0.3946], ["O", 0.5508, 0.9011, 0.4597], ["O", 0.926, 0.0408, 0.8325], ["Ba", 0.5008, 0.1788, 0.4325], ["O", 0.6381, 0.3518, 0.7774], ["Si", 0.5546, 0.0878, 0.9679], ["O", 0.1051, 0.4198, 0.7662], ["O", 0.8135, 0.455, 0.6934], ["O", 0.3737, 0.6354, 0.6944], ["O", 0.1809, 0.0716, 0.3261], ["O", 0.8282, 0.8469, 0.854], ["Si", 0.0502, 0.3675, 0.8726], ["Ba", 0.1833, 0.568, 0.0625], ["Si", 0.9253, 0.1567, 0.762], ["Ba", 0.0409, 0.9265, 0.23], ["O", 0.7449, 0.6681, 0.1007], ["Ba", 0.7332, 0.8697, 0.1196], ["O", 0.5798, 0.3963, 0.3761], ["O", 0.5935, 0.7956, 0.9792], ["O", 0.6226, 0.514, 0.1947], ["O", 0.2334, 0.1504, 0.0927], ["Si", 0.2948, 0.0239, 0.2869], ["Ba", 0.0467, 0.1369, 0.0173], ["O", 0.4479, 0.1483, 0.0177], ["Si", 0.8666, 0.4576, 0.3505], ["O", 0.4306, 0.7855, 0.8437], ["O", 0.7612, 0.4686, 0.0374]]}, "structure_after_r2scan": {"lattice_angstrom": [[12.072, 0.051, 0.701], [0.051, 12.561, -0.114], [0.701, -0.114, 11.595]], "sites_fractional": [["O", 0.3941, 0.7725, 0.4552], ["O", 0.9432, 0.3799, 0.3642], ["O", 0.097, 0.6735, 0.2663], ["O", 0.9533, 0.0747, 0.659], ["O", 0.3398, 0.6866, 0.1496], ["O", 0.0705, 0.7119, 0.4928], ["Si", 0.3774, 0.8069, 0.1548], ["Si", 0.2359, 0.3135, 0.4845], ["Si", 0.7018, 0.247, 0.8369], ["O", 0.2146, 0.9776, 0.7642], ["Si", 0.3527, 0.1492, 0.1011], ["O", 0.0965, 0.8347, 0.6744], ["O", 0.4014, 0.082, 0.2027], ["Si", 0.9059, 0.8815, 0.4652], ["Si", 0.3253, 0.6965, 0.8053], ["O", 0.0441, 0.8988, 0.8982], ["Ba", 0.5333, 0.676, 0.5758], ["Si", 0.659, 0.9699, 0.4395], ["O", 0.8162, 0.2113, 0.7571], ["O", 0.92, 0.7878, 0.3636], ["Ba", 0.9073, 0.1807, 0.4555], ["Ba", 0.7969, 0.6512, 0.8534], ["Si", 0.0068, 0.6883, 0.3748], ["O", 0.8827, 0.3153, 0.1088], ["O", 0.313, 0.3041, 0.3509], ["O", 0.9296, 0.3934, 0.8969], ["Ba", 0.7866, 0.1349, 0.1492], ["O", 0.9337, 0.584, 0.4131], ["O", 0.3662, 0.2763, 0.1271], ["O", 0.7061, 0.2692, 0.4918], ["Ba", 0.9961, 0.4576, 0.5994], ["O", 0.6254, 0.1402, 0.8487], ["O", 0.9982, 0.9677, 0.4379], ["O", 0.5973, 0.4406, 0.595], ["Si", 0.6569, 0.4553, 0.7186], ["O", 0.3253, 0.6027, 0.8993], ["Ba", 0.5028, 0.5698, 0.0062], ["O", 0.0313, 0.2212, 0.8022], ["O", 0.9746, 0.6541, 0.7035], ["Ba", 0.3239, 0.4438, 0.7008], ["O", 0.1301, 0.322, 0.962], ["O", 0.5376, 0.9539, 0.8652], ["O", 0.2374, 0.4448, 0.2032], ["Si", 0.6661, 0.3868, 0.4757], ["Si", 0.4979, 0.8342, 0.9113], ["Ba", 0.7423, 0.9769, 0.7125], ["Ba", 0.0752, 0.2822, 0.1887], ["O", 0.7512, 0.4802, 0.4284], ["O", 0.3159, 0.2543, 0.5698], ["O", 0.4827, 0.818, 0.2343], ["Si", 0.0114, 0.7508, 0.6243], ["O", 0.2138, 0.7718, 0.8411], ["Si", 0.1455, 0.8724, 0.7948], ["Si", 0.5387, 0.4842, 0.309], ["O", 0.6243, 0.0365, 0.0477], ["O", 0.9568, 0.1281, 0.2503], ["O", 0.5859, 0.548, 0.7916], ["O", 0.2881, 0.8936, 0.2208], ["O", 0.7387, 0.2832, 0.9614], ["O", 0.1158, 0.258, 0.4886], ["O", 0.4862, 0.5672, 0.4034], ["O", 0.9035, 0.8231, 0.5921], ["Si", 0.336, 0.3676, 0.2294], ["Ba", 0.2755, 0.6162, 0.3886], ["O", 0.6715, 0.0401, 0.3263], ["O", 0.4106, 0.8576, 0.0277], ["O", 0.8904, 0.9484, 0.0717], ["Si", 0.8338, 0.3655, 0.0032], ["O", 0.4494, 0.4404, 0.2235], ["Ba", 0.155, 0.0482, 0.5563], ["Si", 0.7582, 0.5569, 0.1452], ["O", 0.8563, 0.5247, 0.2222], ["Si", 0.9139, 0.9389, 0.9331], ["O", 0.226, 0.4415, 0.5137], ["O", 0.7799, 0.9289, 0.476], ["O", 0.5981, 0.0246, 0.5552], ["O", 0.4076, 0.9712, 0.3825], ["Si", 0.466, 0.851, 0.3752], ["O", 0.5941, 0.8565, 0.4092], ["O", 0.9001, 0.0648, 0.8863], ["Ba", 0.503, 0.1765, 0.4444], ["O", 0.6315, 0.3387, 0.7834], ["Si", 0.556, 0.0624, 0.9453], ["O", 0.1178, 0.4134, 0.7604], ["O", 0.7861, 0.4793, 0.6975], ["O", 0.338, 0.6458, 0.6765], ["O", 0.211, 0.0593, 0.3421], ["O", 0.8283, 0.8654, 0.8728], ["Si", 0.0559, 0.3429, 0.8599], ["Ba", 0.167, 0.5859, 0.0712], ["Si", 0.9305, 0.1424, 0.7756], ["Ba", 0.0614, 0.9655, 0.2077], ["O", 0.7694, 0.6714, 0.0925], ["Ba", 0.6952, 0.8585, 0.1287], ["O", 0.5807, 0.3782, 0.3731], ["O", 0.5963, 0.76, 0.9446], ["O", 0.6352, 0.5346, 0.2154], ["O", 0.229, 0.1194, 0.0794], ["Si", 0.3216, 0.0047, 0.2879], ["Ba", 0.2427, 0.1486, 0.8618], ["O", 0.4351, 0.1234, 0.9787], ["Si", 0.8732, 0.4845, 0.3521], ["O", 0.4343, 0.7775, 0.8101], ["O", 0.7634, 0.4772, 0.0296]]}, "run_times": ["r²SCAN and HSE06 on the channel's crystal in our DFT code (8 atoms): 120 s on 16 vCPUs (Intel Xeon).", "melt, quench and vibrations of the glass with PET-MAD, 6 runs (104 atoms): 977 to 2,021 s each on 4 vCPUs (AMD EPYC, Intel Xeon).", "r²SCAN relaxation of the glass in our DFT code, 6 runs (104 atoms): 149 to 1,485 s each on 16 vCPUs (AMD EPYC, Intel Xeon).", "levels of the glass in our DFT code, once with HSE06 and twice with dielectric-dependent PBE0, 6 runs (104 atoms): 160 to 282 s each on 16 vCPUs (AMD EPYC).", "melt and quench of the insulator on the channel with PET-MAD, 10 runs (221 atoms): 828 to 1,440 s each on 16 vCPUs (AMD EPYC).", "r²SCAN relaxation of the stack in our DFT code, 10 runs (221 atoms): 149 to 398 s each on 16 vCPUs (AMD EPYC, Intel Xeon)."]}